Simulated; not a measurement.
{"material": "amorphous Hf₇₁Mg₁₆Ti₁₃ oxide", "family": "amorphous high-κ oxides", "design": {"base": "Hf", "second": "Mg", "second_percent": 16, "third": "Ti", "third_percent": 13, "fourth": null, "fourth_percent": 0, "nitrogen": 0}, "nominal_atomic_percent": {"Hf": 25.0, "Mg": 5.63, "O": 64.79, "Ti": 4.58}, "method": "One cell of this glass, which learned potentials quenched from the melt and DFT then relaxed. One cell's values scatter about the glass's. Springs kept the hot anions from pairing. So fast a quench leaves more disorder than a real glass has, and the composition may really crystallise or unmix. VASP then calculated the cells in r²SCAN+rVV10 at one k-point, without spin. A cell counts as relaxed if no force is over 0.15 eV/Å. A learned potential proposes how the ions follow a strain or a field, and directions in which it slides are pinned. That can leave one cell's modulus a fifth too high. The moduli are Voigt's averages, an upper bound. Neighbours are counted within 1.32 times the cation's usual distance to its three nearest anions, and their means are over the cations. The mean bond length averages each kind of bond's median. The formation energy is from the elements' crystals and molecules, whose runs had their own cutoff and k-meshes, with no correction. The electrons' responses are plain r²SCAN's. The spectrum is of independent electrons on a finer mesh, with the empty bands raised by HSE06's shift. Tauc's line is fitted where α is 30,000 to 200,000 per cm, and no gap is given where it ends well below the cells' lowest transitions. The index is at 633 nm, from ε∞ in a finite field, with that spectrum's dispersion.", "check_against_measurements": {"summary": "Against measurements on dense films and bulk glasses of oxides and oxynitrides, this method's mean error, and its root-mean-square error in a change, were: density 1% low and 5% (45 cases); Young's modulus 18% low and 21% (29 cases); index 1% high and 3% (34 cases); dielectric constant κ 3% low and 37% (76 cases); Tauc gap 13% low and 23% (31 cases, and 1 with no value). Over amorphous materials of all sorts, they were 1% high and 2% for 50 bond lengths, and 1% high and 13% for 53 coordination numbers. No formation energy or thermal conductivity was compared.", "properties": {"density": {"bar": "met", "least_change_taken_as_resolved": "12%"}, "Young's modulus": {"bar": "missed, with an error in a change of 21% (23% among films), against a bar of 11% and 64% for predicting no change", "least_change_taken_as_resolved": "26%"}, "refractive index": {"bar": "missed, with an error in a change of 4.1% among films, against a bar of 3.5% and 19% for predicting no change", "least_change_taken_as_resolved": "7%"}, "dielectric constant κ": {"bar": "missed, with an error in a change of 37% (45% among films), against a bar of 15% and 90% for predicting no change", "least_change_taken_as_resolved": "57%"}, "Tauc gap": {"bar": "missed, with an error in a change of 23%, against a bar of 9% and 39% for predicting no change", "least_change_taken_as_resolved": "26%"}, "mean bond length": {"bar": "missed, with an error in a change of 2.7% among films, against a bar of 2% and 22% for predicting no change", "least_change_taken_as_resolved": "4%"}, "mean coordination number": {"bar": "missed, with an error in a change of 13% (15% among films), against a bar of 10% and 69% for predicting no change", "least_change_taken_as_resolved": "17%"}}}, "atoms_in_the_cell": {"Hf": 25, "Mg": 6, "O": 64, "Ti": 4}, "density_g_per_cm3": 8.437, "youngs_modulus_gpa": 150.752, "mean_coordination": 6.2, "mean_bond_length_angstrom": 2.09, "formation_energy_ev_per_atom": -3.584, "static_dielectric_constant": 23.278, "refractive_index": 2.109, "tauc_gap_ev": 4.319, "bulk_modulus_gpa": 137.328, "shear_modulus_gpa": 57.231, "electronic_dielectric_constant": 4.308, "hse06_gap_between_levels_at_gamma_ev": 4.771, "failures": [], "structure_from_the_learned_potential": {"cubic_cell_side_angstrom": 10.509, "positions_angstrom": {"Hf": [[2.487, 0.04, 5.573], [8.612, 9.653, 2.427], [3.138, 2.925, 4.346], [6.699, 2.017, 2.26], [9.036, 4.805, 4.344], [1.392, 5.374, 5.862], [8.351, 1.925, 6.967], [10.382, 1.534, 3.983], [5.635, 9.107, 1.156], [4.529, 5.823, 9.796], [6.612, 3.088, 9.412], [2.271, 7.996, 1.118], [3.711, 7.786, 4.12], [1.63, 8.156, 8.175], [8.794, 8.797, 6.937], [3.916, 3.152, 7.521], [3.477, 3.149, 0.522], [7.849, 7.462, 9.553], [3.445, 0.231, 9.145], [5.739, 0.332, 5.716], [1.452, 5.289, 9.934], [9.905, 3.125, 0.705], [0.083, 8.143, 4.378], [8.807, 10.395, 9.564], [6.362, 5.705, 2.043]], "Mg": [[6.852, 5.497, 7.331], [3.565, 0.491, 2.404], [6.934, 7.585, 4.385], [1.488, 5.285, 2.52], [9.433, 6.311, 1.75], [9.573, 4.908, 7.96]], "O": [[2.407, 1.955, 8.389], [8.942, 2.729, 4.914], [4.632, 4.064, 5.249], [10.486, 1.366, 9.774], [3.561, 8.113, 7.604], [7.806, 2.77, 0.573], [1.451, 3.517, 0.549], [1.93, 8.93, 4.591], [6.632, 3.897, 3.068], [7.851, 6.168, 0.578], [1.091, 6.046, 7.975], [8.382, 1.193, 2.754], [2.743, 7.032, 9.782], [9.65, 8.528, 9.087], [2.215, 1.159, 3.812], [9.614, 0.208, 7.634], [9.746, 8.065, 2.528], [3.916, 2.758, 2.458], [0.762, 6.5, 0.933], [7.954, 6.173, 3.204], [9.927, 5.008, 6.081], [6.314, 2.338, 6.554], [9.932, 10.152, 4.031], [5.376, 4.492, 8.22], [2.395, 3.794, 6.438], [4.846, 10.471, 7.525], [7.865, 3.87, 8.077], [2.833, 1.086, 0.514], [7.722, 0.124, 6.046], [6.791, 9.017, 2.937], [10.142, 2.818, 7.572], [8.674, 8.014, 5.131], [5.535, 4.283, 0.392], [10.024, 4.602, 9.85], [0.277, 8.258, 6.566], [7.592, 9.142, 0.415], [8.409, 6.678, 7.786], [3.865, 8.982, 2.118], [9.758, 4.315, 2.334], [5.502, 0.641, 1.487], [5.945, 6.945, 8.699], [7.569, 1.37, 8.831], [5.354, 7.035, 0.787], [2.011, 10.172, 7.559], [0.796, 1.256, 5.845], [7.312, 9.158, 8.381], [2.471, 6.97, 2.816], [2.882, 6.578, 5.449], [4.274, 9.835, 4.668], [1.422, 9.627, 1.934], [0.371, 1.735, 1.993], [1.861, 9.438, 9.91], [9.699, 10.234, 0.832], [1.545, 4.005, 4.045], [0.226, 6.147, 4.076], [6.007, 8.437, 6.108], [3.186, 5.171, 0.936], [5.348, 6.7, 3.531], [3.136, 4.358, 9.113], [7.256, 4.933, 5.476], [4.714, 2.142, 9.382], [3.8, 1.647, 5.927], [5.928, 1.678, 4.137], [4.787, 9.384, 9.829]], "Ti": [[0.689, 1.441, 7.827], [0.969, 0.393, 0.793], [5.317, 8.615, 7.801], [6.242, 3.464, 4.966]]}}, "structure_relaxed_by_dft": {"cubic_cell_side_angstrom": 10.465, "positions_angstrom": {"Hf": [[2.493, 0.031, 5.581], [8.594, 9.622, 2.44], [3.064, 2.916, 4.362], [6.689, 2.018, 2.255], [8.996, 4.788, 4.313], [1.341, 5.363, 5.879], [8.33, 1.941, 6.913], [10.381, 1.576, 3.956], [5.621, 9.068, 1.162], [4.496, 5.811, 9.736], [6.586, 3.078, 9.361], [2.294, 7.904, 1.121], [3.689, 7.738, 4.125], [1.556, 8.14, 8.165], [8.75, 8.777, 6.857], [3.918, 3.148, 7.474], [3.473, 3.135, 0.523], [7.851, 7.446, 9.494], [3.442, 0.231, 9.12], [5.721, 0.339, 5.688], [1.436, 5.246, 9.893], [9.873, 3.066, 0.696], [0.113, 8.119, 4.316], [8.776, 10.364, 9.504], [6.316, 5.674, 2.021]], "Mg": [[6.818, 5.504, 7.28], [3.581, 0.492, 2.423], [6.903, 7.537, 4.358], [1.428, 5.213, 2.528], [9.37, 6.265, 1.715], [9.523, 4.897, 7.94]], "O": [[2.419, 1.935, 8.339], [8.901, 2.722, 4.918], [4.583, 4.049, 5.248], [10.454, 1.364, 9.731], [3.537, 8.099, 7.589], [7.774, 2.761, 0.566], [1.452, 3.503, 0.566], [1.954, 8.881, 4.599], [6.615, 3.885, 3.052], [7.789, 6.13, 0.54], [1.049, 6.004, 7.936], [8.388, 1.219, 2.741], [2.705, 6.993, 9.706], [9.684, 8.501, 9.026], [2.216, 1.128, 3.806], [9.579, 0.234, 7.578], [9.697, 8.015, 2.489], [3.882, 2.795, 2.482], [0.749, 6.46, 0.93], [7.914, 6.147, 3.164], [9.833, 5.004, 6.065], [6.266, 2.342, 6.547], [9.949, 10.125, 4.0], [5.348, 4.503, 8.174], [2.376, 3.776, 6.395], [4.806, 10.435, 7.487], [7.824, 3.876, 8.025], [2.84, 1.078, 0.538], [7.706, 0.138, 5.993], [6.76, 8.977, 2.927], [10.106, 2.843, 7.545], [8.647, 8.001, 5.049], [5.501, 4.266, 0.388], [9.964, 4.565, 9.824], [0.278, 8.218, 6.503], [7.575, 9.094, 0.407], [8.379, 6.681, 7.716], [3.848, 8.937, 2.128], [9.717, 4.282, 2.316], [5.481, 0.647, 1.486], [5.941, 6.932, 8.681], [7.551, 1.377, 8.787], [5.288, 7.016, 0.79], [1.975, 10.122, 7.556], [0.824, 1.276, 5.828], [7.319, 9.145, 8.344], [2.444, 6.9, 2.834], [2.87, 6.522, 5.458], [4.273, 9.794, 4.645], [1.398, 9.515, 1.955], [0.411, 1.707, 1.977], [1.874, 9.389, 9.906], [9.651, 10.207, 0.831], [1.375, 3.864, 4.045], [0.239, 6.106, 4.07], [6.019, 8.405, 6.093], [3.164, 5.181, 0.917], [5.314, 6.647, 3.52], [3.123, 4.318, 9.076], [7.198, 4.94, 5.433], [4.702, 2.128, 9.337], [3.793, 1.64, 5.895], [5.932, 1.672, 4.122], [4.793, 9.342, 9.782]], "Ti": [[0.69, 1.456, 7.792], [0.985, 0.327, 0.808], [5.284, 8.579, 7.781], [6.198, 3.471, 4.947]]}}, "run_times": ["melt and quench on the learned potential PET-MAD-S 1.6 (with VASP's single points, to correct its pressure), 6 runs (99 to 102 atoms): 3,311 to 8,862 s each on 4 vCPUs (AMD EPYC, Intel Xeon).", "r²SCAN+rVV10 relaxation in VASP, 6 runs (99 to 102 atoms): 427 to 1,052 s each on 16 vCPUs (AMD EPYC, Intel Xeon).", "r²SCAN response to a field in VASP, 4 runs (99 to 102 atoms): 798 to 1,708 s each on 16 vCPUs (AMD EPYC, Intel Xeon).", "r²SCAN+rVV10 force constants in VASP, 4 runs (99 to 102 atoms): 772 to 1,801 s each on 16 vCPUs (AMD EPYC).", "r²SCAN+rVV10 elastic constants in VASP, 6 runs (99 to 102 atoms): 971 to 6,017 s each on 16 vCPUs (AMD EPYC, Intel Xeon).", "HSE06 levels in VASP, 4 runs (99 to 102 atoms): 293 to 337 s each on 16 vCPUs (AMD EPYC).", "r²SCAN optical spectrum in VASP, 4 runs (99 to 102 atoms): 707 to 1,255 s each on 16 vCPUs (AMD EPYC, Intel Xeon)."]}